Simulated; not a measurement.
{"formula": "Mn2RhSe4", "space_group": "Cm", "property": "relaxed structure and formation energy", "method": {"name": "r²SCAN", "program": "dft", "known_error": "On magnetic metals in our tests, it missed measured formation enthalpies by 0.08 eV per atom and volumes by 2% on average. Its competing phases and elements may have used one too. Put on one zero, their energies agreed within 0.13 meV per atom in nine of ten, but about one magnetic run in fifty ended in another state."}, "notes": ["A learned potential took the relaxation's first steps, and DFT finished it. No distortion of lower symmetry was looked for, except any that an order of spins or orbitals brings, so the crystal may be unstable against one.", "The hull is built from a list of measured and predicted phases of these elements, in the same method. Most of those were relaxed by a learned potential and then loosely by DFT, which in a few left the potential's cell as it was.", "In our tests the cohesive energies of 22 transition metals missed by 0.4 eV per atom on average, and a compound carries its elements' errors in proportion.", "The states at the Fermi level are averaged over about 0.1 eV.", "A label such as Mn1 counts that element's sites, in the structure's order.", "Without a U, r²SCAN can turn an insulating sulfide or selenide with moments into a metal, as r²SCAN did GaV₄S₈ in our tests, though most such metals had no gap in HSE06 either.", "r²SCAN can give a metal moments that are too large, or that the real one lacks, and can choose the wrong order."], "values": {"formation_energy_eV_per_atom": -0.692, "energy_above_hull_meV_per_atom": 67, "cohesive_energy_eV_per_atom": 3.84, "band_gap_eV": 0.0, "states_at_fermi_level_per_eV_per_atom": 0.32, "unenhanced_sommerfeld_coefficient_mJ_per_K2_per_mol_of_atoms": 0.77, "density_g_per_cm3": 6.24, "volume_Å3_per_atom": 20.1, "magnetic_order": "antiferromagnetic", "kind_of_order_is_decided_in_this_method": true, "net_moment_μB_per_formula_unit": 0.0, "dimensions_of_bonding": 3, "is_polar": true, "nearest_neighbours_Å": {"Rh–Se": 2.49, "Mn–Se": 2.51}, "neighbours": {"Mn1": "6 Se at 2.51 to 2.66 Å and 1 Mn at 3.02 Å [MnSe₆ octahedron, angles 81 to 95°]", "Mn2": "6 Se at 2.57 to 2.69 Å, 1 Mn at 3.02 Å and 1 Rh at 3.04 Å [MnSe₆ octahedron]", "Rh": "6 Se at 2.49 to 2.57 Å and 1 Mn at 3.04 Å [RhSe₆ octahedron, angles 84 to 96°]", "Se1": "2 Rh at 2.49 Å and 2 Mn at 2.58 and 2.69 Å", "Se2": "1 Rh at 2.51 Å and 3 Mn (2 at 2.51 and 1 at 2.57 Å)", "Se3": "1 Rh at 2.56 Å and 4 Mn (2 at 2.63 and 2 at 2.66 Å)", "Se4": "2 Rh at 2.57 Å and 3 Mn (1 at 2.66 and 2 at 2.68 Å)"}, "shortest_distances_of_other_pairs_Å": {"Rh–Rh": 3.7}, "lowest_mixture_of_other_formulas": [{"formula": "MnSe", "space_group": "F-43m", "share_of_atoms": 0.571, "formation_energy_eV_per_atom": -0.94, "structure_is_from": "the Materials Project"}, {"formula": "RhSe2", "space_group": "Pnma", "share_of_atoms": 0.429, "formation_energy_eV_per_atom": -0.517, "structure_is_from": "the Materials Project"}], "energy_above_that_mixture_meV_per_atom": 67}, "structure": {"cell": {"a": 13.415, "b": 3.702, "c": 6.446, "beta": 118.46}, "sites": [["Mn", "2a", 0, 0, 0], ["Mn", "2a", 0.2555, 0, 0.2825], ["Rh", "2a", 0.5129, 0, 0.5495], ["Se", "2a", 0.1311, 0, 0.8099], ["Se", "2a", 0.3842, 0, 0.731], ["Se", "2a", 0.6193, 0, 0.3087], ["Se", "2a", 0.894, 0, 0.2593]], "relaxed_in": "r²SCAN", "before_relaxation": {"source": "a calculated one from the Open Quantum Materials Database", "space_group": "Cm", "cell": {"a": 12.944, "b": 3.662, "c": 6.321, "beta": 118.14}, "sites": [["Mn", "2a", 0, 0, 0], ["Mn", "2a", 0.2568, 0, 0.3092], ["Rh", "2a", 0.5155, 0, 0.5931], ["Se", "2a", 0.1448, 0, 0.8469], ["Se", "2a", 0.3686, 0, 0.7529], ["Se", "2a", 0.6171, 0, 0.3213], ["Se", "2a", 0.8906, 0, 0.2769]]}}, "notes_on_the_results": {"notes": ["Through its 6 Se, Mn1 shares a face with 1 Mn, edges with 2 Mn and 4 Rh, and corners with 6 Mn (Mn–Se–Mn 129 to 130°). Through its 6 Se, Mn2 shares faces with 1 Mn and 1 Rh, edges with 2 Mn, and corners with 6 Mn (Mn–Se–Mn 129 to 130°) and 6 Rh. Through its 6 Se, Rh shares a face with 1 Mn, edges with 4 Mn and 2 Rh, and corners with 6 Mn.", "The formation energy is relative to antiferromagnetic δ-Mn (lower in r²SCAN than its usual form), fcc Rh and trigonal Se.", "The MnSe in the mixture lies 40 meV per atom below its usual form, which is in space group Fm-3m (COD 1541251).", "Another structure of this formula, one from Alexandria in space group C2/m, lies 9 meV per atom above the crystal.", "In its magnetic order, a distortion strains the crystal by up to 0.5% and shifts atoms by up to 0.03 Å, which is averaged out in the structure that is given. Before that averaging, Mn2 has 6 Se at 2.57 to 2.71 Å; Mn1 has 6 Se at 2.49 to 2.66 Å."]}, "run_times": {"relaxation_and_ground_state": ["The learned potential PET-OMat, first guess at the structure, which DFT may not use (7 atoms): 11 s on 4 vCPUs (AMD EPYC).", "r²SCAN single point (7 atoms, 64 k-points, spin-polarised): 19 s on 4 vCPUs (AMD EPYC).", "r²SCAN single point, 19 runs (spin-polarised): from 12 s (7 atoms, 324 k-points, light settings) to 61 s (14 atoms, 7×7×7 k-mesh) on 16 vCPUs (AMD EPYC), summing to 7.7 min.", "r²SCAN relaxation, 2 runs (spin-polarised): 36 s (7 atoms, 288 k-points, 7 steps) and 60 s (14 atoms, 150 k-points, 5 steps) on 16 vCPUs (AMD EPYC).", "r²SCAN single point with band energies (14 atoms, 7×7×7 k-mesh, bands at 454 k-points, spin-polarised): 2.7 min on 16 vCPUs (AMD EPYC).", "Together these used 3.2 vCPU-hours."]}}